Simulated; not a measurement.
{"formula": "Mg3TiNi2", "space_group": "Fd-3m", "property": "relaxed structure and formation energy", "method": {"name": "r²SCAN", "program": "dft", "known_error": "On alloys and other crystals with few anions or none in our tests, it missed measured formation enthalpies by 0.05 eV per atom and volumes by 1.5% on average. Its competing phases and elements may have used one too. Put on one zero, their energies agreed within 0.13 meV per atom in nine of ten, but about one magnetic run in fifty ended in another state."}, "notes": ["A learned potential took the relaxation's first steps, and DFT finished it. No distortion of lower symmetry was looked for, except any that an order of spins or orbitals brings, so the crystal may be unstable against one.", "The hull is built from a list of measured and predicted phases of these elements, in the same method. Most of those were relaxed by a learned potential and then loosely by DFT, which in a few left the potential's cell as it was.", "In our tests the cohesive energies of 22 transition metals missed by 0.4 eV per atom on average, and a compound carries its elements' errors in proportion.", "The states at the Fermi level are averaged over about 0.1 eV.", "The formation energy is relative to hcp Mg, ω-Ti (lower in r²SCAN than its usual form) and ferromagnetic fcc Ni.", "Our list of phases has no other structure of this formula, so none was compared."], "structure": {"origin_choice": 2, "cell": {"a": 11.562}, "sites": [["Mg", "48f", 0.4325, 0.125, 0.125], ["Ti", "16c", 0, 0, 0], ["Ni", "32e", 0.2043, 0.2043, 0.2043]], "relaxed_in": "r²SCAN", "before_relaxation": {"source": "a calculated one from the Materials Project", "space_group": "Fd-3m", "origin_choice": 2, "cell": {"a": 11.546}, "sites": [["Mg", "48f", 0.4323, 0.125, 0.125], ["Ti", "16c", 0, 0, 0], ["Ni", "32e", 0.2047, 0.2047, 0.2047]]}}, "values": {"formation_energy_eV_per_atom": -0.249, "energy_above_hull_meV_per_atom": 0, "cohesive_energy_eV_per_atom": 3.44, "band_gap_eV": 0.0, "states_at_fermi_level_per_eV_per_atom": 0.43, "unenhanced_sommerfeld_coefficient_mJ_per_K2_per_mol_of_atoms": 1.02, "density_g_per_cm3": 4.09, "volume_Å3_per_atom": 16.1, "magnetic_order": "none", "dimensions_of_bonding": 3, "is_polar": false, "nearest_neighbours_Å": {"Ti–Ni": 2.48, "Mg–Ni": 2.8}, "neighbours": {"Mg": "4 Ni (2 at 2.80 and 2 at 2.94 Å), 2 Ti at 2.94 Å and 8 Mg (4 at 3.04 and 4 at 3.15 Å)", "Ti": "6 Ni at 2.48 Å and 6 Mg at 2.94 Å [icosahedron]", "Ni": "3 Ti at 2.48 Å, 3 Ni at 2.59 Å and 6 Mg (3 at 2.80 and 3 at 2.94 Å) [icosahedron]"}, "lowest_mixture_of_other_formulas": [{"formula": "Mg", "share_of_atoms": 0.5}, {"formula": "TiNi3", "space_group": "P6_3/mmc", "share_of_atoms": 0.333, "formation_energy_eV_per_atom": -0.465, "structure_is_from": "the Materials Project"}, {"formula": "TiNi", "space_group": "Cmcm", "share_of_atoms": 0.167, "formation_energy_eV_per_atom": -0.4, "structure_is_from": "the Materials Project"}], "energy_above_that_mixture_meV_per_atom": -27}, "notes_on_the_results": {"notes": ["The relaxed crystal is itself among the listed phases, one from the Materials Project, and the Materials Project or the COD lists a sample in its space group.", "No lower state came from starting with parallel or opposed spins."]}, "run_times": {"relaxation_and_ground_state": ["r²SCAN single point, 4 runs (24 atoms): from 13 s (108 k-points, light settings) to 23 s (6×6×6 k-mesh) on 4 vCPUs (AMD EPYC), summing to 70 s.", "r²SCAN single point, 6 runs (spin-polarised, light settings): from 9 s (24 atoms, 5×5×5 k-mesh) to 74 s (48 atoms, 54 k-points) on 16 vCPUs (AMD EPYC), summing to 3.2 min.", "r²SCAN relaxation (24 atoms, 5×5×5 k-mesh, 6 steps): 13 s on 16 vCPUs (AMD EPYC).", "r²SCAN single point with band energies (24 atoms, 5×5×5 k-mesh, bands at 29 k-points): 8 s on 16 vCPUs (AMD EPYC).", "Together these used 62 vCPU-minutes."]}}